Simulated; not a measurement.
{"formula": "KRh2P2", "space_group": "I4/mmm", "property": "surface energy and work function", "of": {"face": "(1 0 1)", "termination": "P, with Rh at 0.36 Å beneath it as cut"}, "method": {"name": "r²SCAN on a slab", "program": "dft", "known_error": "In our r²SCAN tests, work functions were 0.2 eV too low on average and up to 0.7 (37 faces of 16 crystals), and five elements' mean surface energies within 21% of measurement; compounds' are untested."}, "notes": ["The surface stress is rough: in our test on one face of a metal, it went from 0.8 to 1.9 N/m with the mesh and the thickness.", "The cut breaks 14.9 K–P (3.42 Å), 7.5 Rh–P (2.33 Å) and 7.5 Rh–Rh (2.76 Å) bonds per nm², for the two new faces together.", "The slab is bare and stoichiometric. A learned potential (PET-OMat) chose its cut and starting positions, from which r²SCAN relaxed it. A reconstruction may have been missed, and no other thickness was tried."], "caution": "Some of these results are doubtful; see the notes after them.", "structure": {"cell": {"a": 3.902, "c": 13.153}, "sites": [["K", "2a", 0, 0, 0], ["Rh", "4d", 0, 0.5, 0.25], ["P", "4e", 0, 0, 0.3463]], "relaxed_in": "r²SCAN", "starting_structure": "a measured one from the Crystallography Open Database", "slab": {"atoms": 20, "thickness_A": 15.0, "surface_cell": {"a": 3.9, "b": 7.13, "gamma": 105.9}}}, "values": {"surface_energy_J_per_m2": 1.03, "work_function_eV": 4.4, "tensile_surface_stress_averaged_over_directions_N_per_m": 0.3, "outer_atoms_move_out_from_slab_middle_A": {"P": 0.07}}, "ground_state": {"method": "r²SCAN", "program": "dft", "energy_above_hull_meV_per_atom": 0, "magnetic_order": "none"}, "notes_on_the_results": {"notes": ["Those differ slightly, which adds to the error of any difference between the runs, and can by itself fail a check.", "Another cut of this face gives 0.97 J/m²."]}, "run_times": {"this_property": ["The learned potential PET-OMat, first guess at the structure, which DFT may not use (5 atoms): 8 s on 4 vCPUs (AMD EPYC).", "The learned potential PET-OMat, screening and relaxations of candidate slabs, 3 runs (at most 112 atoms): from 27 s (1 face) to 2.0 min (12 faces) on 16 vCPUs (AMD EPYC), summing to 3.3 min.", "r²SCAN relaxation in a fixed cell, 4 runs (cell with vacuum): from 17 s (20 atoms, 49 k-points, 4 steps) to 86 s (40 atoms, 30 k-points, 9 steps) on 16 vCPUs (AMD EPYC), summing to 3.1 min.", "r²SCAN single point (20 atoms, 100 k-points, cell with vacuum): 19 s on 16 vCPUs (AMD EPYC).", "r²SCAN single point, 5 runs: from 15 s (10 atoms, 10×10×10 k-mesh) to 72 s (40 atoms, 56 k-points, cell with vacuum) on 16 vCPUs (AMD EPYC), summing to 3.2 min.", "r²SCAN single point, 2 runs (5 atoms): 57 s (1,932 k-points) and 59 s (2,016 k-points) on 4 vCPUs (AMD EPYC).", "Together these used 2.8 vCPU-hours.", "These runs were for 4 cuts of its faces together."]}}